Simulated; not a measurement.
{"formula": "K2NaInP2", "space_group": "Ibam", "property": "Bader charges", "method": {"name": "r²SCAN+rVV10, with Bader's analysis of the density", "program": "our DFT code", "known_error": "In our tests on over 100 crystals, our DFT code's and VASP's mean charges of an element differed by 0.01 e in the median, and by about 0.3 e at most, in perchlorates, where our DFT code's match a calculation with all the electrons."}, "notes": ["A Bader charge is not an oxidation state: in a salt it's usually smaller, and in an alloy it also counts how the atoms share the space.", "Our own script averages the atoms' charges, and gives any maximum of the density on a bond between two like atoms of a non-metal or metalloid to those atoms.", "The remaining notes are on the crystal's structure and ground state.", "The gap in r²SCAN+rVV10 is typically 20 to 30% too narrow, by our tests."], "values": {"mean_charges_e": {"K": 0.76, "Na": 0.79, "In": 0.76, "P": -1.54}, "mean_basin_volumes_Å3": {"K": 23.7, "Na": 9.7, "In": 20.6, "P": 41.8}}, "structure": {"cell": {"a": 6.591, "b": 14.84, "c": 6.591}, "sites": [["K", "8j", 0.2369, 0.1765, 0], ["Na", "4a", 0, 0, 0.25], ["In", "4b", 0.5, 0, 0.25], ["P", "8j", 0.2167, 0.4004, 0]], "relaxed_in": "r²SCAN+rVV10", "starting_structure": "a measured one from the Crystallography Open Database"}, "ground_state": {"method": "r²SCAN+rVV10", "program": "our DFT code", "energy_above_hull_meV_per_atom": 0, "magnetic_order": "none"}, "run_times": {"this_property": ["Our DFT code, r²SCAN+rVV10 single point with Bader charges (12 atoms, 128 k-points): 24 s on 4 vCPUs (AMD EPYC)."]}}